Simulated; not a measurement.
{"formula": "MgHf3Ru4", "space_group": "P4/mmm", "property": "Bader charges", "method": {"name": "r²SCAN, with Bader's analysis of the density", "program": "our DFT code", "known_error": "In our tests on over 100 crystals, our DFT code's and VASP's mean charges of an element differed by 0.01 e in the median, and by about 0.3 e at most, in perchlorates, where our DFT code's match a calculation with all the electrons."}, "notes": ["Sites are numbered by element in the order of the structure's list, and are given only where an element's atoms differ by 0.05 e or more.", "A Bader charge is not an oxidation state: in a salt it's usually smaller, and in an alloy it also counts how the atoms share the space.", "Our own script averages the atoms' charges, and gives any maximum of the density on a bond between two like atoms of a non-metal or metalloid to those atoms.", "Electrons between the atoms, as in an electride, count as an atom's unless the density has a maximum there.", "The values leave out spin–orbit coupling."], "values": {"mean_charges_e": {"Mg": 1.57, "Hf": 1.55, "Ru": -1.56}, "charges_of_unlike_sites_e": {"Ru1": -1.64, "Ru2": -1.47}, "mean_basin_volumes_Å3": {"Mg": 5.3, "Hf": 12.7, "Ru": 21.9}}, "structure": {"cell": {"a": 3.216, "c": 12.689}, "sites": [["Mg", "1a", 0, 0, 0], ["Hf", "1b", 0, 0, 0.5], ["Hf", "2g", 0, 0, 0.2418], ["Ru", "2h", 0.5, 0.5, 0.1258], ["Ru", "2h", 0.5, 0.5, 0.3747]], "relaxed_in": "r²SCAN", "starting_structure": "a calculated one from the Alexandria database"}, "ground_state": {"method": "r²SCAN", "program": "our DFT code", "energy_above_hull_meV_per_atom": 36, "magnetic_order": "none"}, "run_times": {"this_property": ["Our DFT code, r²SCAN single point with Bader charges (8 atoms, 676 k-points): 33 s on 4 vCPUs (AMD EPYC)."]}}